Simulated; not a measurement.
{"material": "amorphous Zr₆₆Ti₃₄ oxide", "nominal_atomic_percent": {"O": 66.67, "Ti": 11.33, "Zr": 22.0}, "how_its_cells_were_made": "The learned potential PET-MAD-S 1.6 cooled 6 melts of about 100 atoms (starting temperature 3600 to 4100 K) at 79 to 89 K/ps, with its pressure corrected to DFT's, to 45% of their starting temperature, and then to 300 K in a few ps. VASP, in r²SCAN+rVV10 without spin, then relaxed each glass's atoms and volume at 0 K. Springs kept the hot anions from pairing. So fast a quench leaves more disorder than a real glass has, and the composition may really crystallise or unmix.", "cell": "Number 5 of 6. One cell's values scatter about the glass's.", "atoms_in_the_cell": {"O": 68, "Ti": 12, "Zr": 22}, "structure": {"method": "A learned potential's quench, last relaxed in r²SCAN+rVV10 by our DFT code.", "cubic_cell_side_angstrom": 10.766, "positions_angstrom": {"O": [[5.78, 5.24, 5.0], [2.59, 3.3, 9.34], [9.13, 9.33, 2.41], [2.97, 4.91, 4.43], [2.58, 4.61, 6.94], [8.14, 0.55, 3.43], [10.59, 3.79, 8.88], [4.87, 6.72, 6.94], [3.99, 0.54, 2.52], [0.92, 3.88, 1.31], [4.23, 5.32, 10.16], [6.0, 9.5, 2.76], [2.53, 2.8, 2.75], [1.59, 5.98, 9.79], [9.12, 6.48, 8.83], [4.3, 10.44, 10.51], [0.52, 4.83, 3.71], [5.25, 4.44, 7.75], [8.11, 4.02, 7.28], [4.57, 7.96, 0.84], [5.08, 9.57, 7.83], [7.75, 7.24, 6.24], [9.75, 0.47, 8.11], [8.09, 2.33, 9.14], [3.43, 2.05, 5.88], [6.52, 5.95, 1.41], [6.88, 7.13, 3.63], [7.11, 0.39, 6.86], [1.73, 8.72, 7.85], [3.95, 7.6, 9.07], [9.54, 6.78, 2.24], [5.37, 1.77, 8.71], [10.76, 1.88, 3.3], [0.81, 10.68, 5.42], [7.44, 9.36, 9.13], [10.45, 4.22, 6.12], [5.06, 3.21, 3.81], [9.15, 9.43, 5.3], [9.31, 1.75, 5.61], [3.03, 0.69, 8.08], [4.93, 8.3, 5.09], [1.36, 6.4, 1.78], [2.19, 7.45, 5.66], [10.01, 1.94, 0.59], [6.65, 3.44, 1.73], [7.68, 3.18, 4.32], [2.92, 8.95, 2.79], [6.57, 4.11, 9.97], [9.08, 3.9, 2.41], [4.47, 2.79, 0.66], [8.62, 5.43, 4.49], [7.19, 8.51, 0.8], [3.75, 5.26, 1.8], [3.33, 10.15, 5.9], [0.95, 2.2, 7.14], [10.04, 8.48, 7.59], [7.4, 0.86, 0.83], [0.2, 8.57, 3.82], [10.35, 6.87, 5.47], [0.54, 6.08, 7.57], [2.13, 1.17, 0.44], [6.47, 6.93, 9.47], [1.8, 8.5, 0.19], [9.99, 7.99, 10.71], [0.74, 10.45, 2.02], [9.13, 4.99, 0.24], [5.49, 0.45, 4.87], [5.96, 2.57, 6.37]], "Ti": [[5.45, 4.44, 0.59], [2.03, 1.01, 6.52], [1.45, 4.45, 8.58], [6.1, 6.97, 5.51], [0.73, 1.95, 1.52], [2.22, 4.66, 2.72], [4.26, 2.34, 2.48], [6.63, 3.17, 8.17], [7.56, 10.29, 1.98], [6.03, 7.76, 1.95], [5.1, 6.05, 8.71], [10.26, 5.08, 1.68]], "Zr": [[0.43, 7.59, 9.04], [4.22, 9.85, 4.04], [7.27, 1.41, 5.09], [6.99, 4.77, 3.37], [9.2, 5.76, 6.95], [3.59, 1.68, 9.79], [10.19, 10.68, 3.81], [0.28, 8.32, 1.77], [8.51, 9.87, 7.57], [8.29, 6.81, 10.57], [2.96, 6.66, 0.4], [9.73, 3.43, 4.37], [4.94, 0.68, 6.92], [1.35, 5.56, 5.59], [5.57, 8.98, 9.73], [4.31, 3.92, 5.82], [0.55, 8.71, 6.0], [2.81, 10.1, 1.15], [3.58, 8.35, 7.04], [9.72, 2.42, 7.66], [8.97, 7.55, 4.15], [8.15, 2.75, 0.37]]}}, "density": {"method": "The volume that VASP's r²SCAN+rVV10 gave after the learned potential's quench.", "known_error": "It was 4% from the measured density (root mean square) in 45 oxide glasses and dense films.", "g_per_cm3": 4.88}, "thermal_conductivity": {"method": "Calculated by the harmonic theory of Allen and Feldman, in r²SCAN+rVV10 without spin, by our plane-wave PAW DFT code. That relaxed the cell's atoms again at its volume, to 0.003 eV/Å, and found its force constants by perturbation theory, at 500 eV and Γ. They were interpolated to 4×4×4 wavevectors, with the long-ranged forces of the Born charges. A mode's diffusivity sums its couplings to the others by the heat flux, and we gave that sum's delta function a Gaussian's standard deviation of 1.2 meV, which is four spacings of the lower half of the modes. The modes have Bose–Einstein statistics, and the structure is frozen at every temperature. Anharmonicity, the long free paths of sound waves, any electrons' heat and a film's interfaces are left out.", "known_error": "It usually reads low, and it failed its check on films. For about 55 bulk oxide glasses at room temperature, it gave a median 0.8 of the measured value, and 0.65 to 1.1 for eight in ten. About a quarter of those were measured as diffusivities, which we multiplied by our own heat capacities. For 19 oxide and nitride films the median was 0.8 too, but that range was 0.5 to 1.6, and it predicted the changes between one laboratory's films no better than assuming none. In–Zn and In–Ga–Zn oxides read 0.45 to 0.75, and no oxide of Hf or Zr could be checked. Other temperatures are nearly unchecked, and the cold values can be much lower still, as Si₃N₄'s was at 100 K.", "at_300_k_w_per_m_k": 1.0, "along_x_y_and_z_at_300_k_w_per_m_k": [1.03, 0.988, 0.994], "by_temperature_w_per_m_k": {"100 K": 0.463, "150 K": 0.672, "200 K": 0.822, "250 K": 0.929, "300 K": 1.0, "400 K": 1.1, "500 K": 1.15, "600 K": 1.18}}, "dielectric_response": {"method": "Perturbation theory in r²SCAN+rVV10 by our DFT code, on a shifted 2×2×2 mesh, with the ions' part from the harmonic modes at Γ. One soft mode can dominate that part in a cell.", "known_error": "These weren't themselves checked against measurements. In 356 oxide cells both constants were a median 2% above those of a method in VASP, whose static constant erred by about 25% against measured oxides. That one was 1.6 to 1.8 times too high for five of nine films with much La or Zr, and only 0.4 to 0.6 of the four highest measured constants, those of Nb₂O₅, SrTa₂O₆, LaLuO₃ and a bismuth borate.", "electronic_dielectric_constant": 4.88, "static_dielectric_constant": 22.3, "mean_born_charges_e": {"O": -2.58, "Ti": 4.88, "Zr": 5.3}}, "run_times": ["r²SCAN+rVV10 relaxation, perturbation theory with a field and Allen–Feldman sums in our DFT code (102 atoms): 563 s on 16 vCPUs (AMD EPYC)."]}